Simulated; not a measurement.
{"formula": "RbAgIrF6", "space_group": "C2", "property": "orbital make-up of the electronic states", "method": {"name": "r²SCAN, with Löwdin's projections of the states", "program": "our DFT code", "known_error": "In our tests on 61 crystals, our DFT code and VASP agreed within 0.05 eV on a centre and 1 point on a share nine times in ten, but another choice of orbitals often changes a share by 10 to 60% of itself, and typically moves a centre by 0.1 eV, or by 0.3 for an early metal's d and 0.7 for a metal's p."}, "notes": ["Our DFT code projects the states on free atoms' orbitals, made orthogonal by Löwdin's method, and our own script averages over energy, so counts and shares are approximate.", "A shell's centre is the mean energy of the middle 80% of its filled states, over all its element's atoms, and its marks are the means around their 10% and 90% points. Its count includes its share of the bonds, so a formally empty shell has one too.", "What a shell has below the lowest energy that is counted, as in the 2s bands of N, O and F, is left out, so its count can be short.", "Energies are from the valence-band top, and states are counted down to −12 eV, or −17 for Rb 4p. A shell may have gaps between its marks, so its centre is a mean and needn't be a level. Weight in a distant band can pull a mark far out, and the centre too.", "The shares of the highest filled and the lowest empty state are means over any states that are degenerate with them. Those within 0.3 eV can differ, since a flatter band nearby can outweigh that state.", "The rest of the states lies in shells that aren't named, such as most elements' outer s, or in no orbital, as between the atoms. Most metals' empty p shells aren't projected on, so their neighbours' counts and shares take in part of that weight.", "These states are calculated without spin–orbit coupling, which would split Ir 5d and Rb 4p.", "The remaining notes are on the crystal's structure and ground state.", "With spin–orbit coupling a gap in r²SCAN is usually too narrow, so it needn't be nearer the real one than the gap without.", "The magnetic orders were compared without spin–orbit coupling, which is strong on Ir, and can change which is lowest.", "r²SCAN can choose the wrong magnetic order, or give one to a crystal that really has none."], "caution": "The crystal's structure or ground state is in some doubt; see the notes after the results.", "values": {"filled_shells": {"Rb 4p": {"electrons_per_atom": 6.0, "centre_eV": -9.32, "lower_mark_eV": -9.4, "upper_mark_eV": -8.9}, "Ag 4d": {"electrons_per_atom": 9.9, "centre_eV": -1.25, "lower_mark_eV": -2.6, "upper_mark_eV": -0.8}, "Ir 5d": {"electrons_per_atom": 6.4, "centre_eV": -3.24, "lower_mark_eV": -7.0, "upper_mark_eV": -0.1}, "F 2p": {"electrons_per_atom": 5.6, "centre_eV": -4.64, "lower_mark_eV": -6.6, "upper_mark_eV": -2.7}}, "shares_within_0.3_eV_of_the_valence_band_top_percent": {"Ir 5d": 58, "F 2p": 31, "Ag 4d": 9, "the rest": 2}, "shares_within_0.3_eV_of_the_conduction_band_bottom_percent": {"Ir 5d": 71, "F 2p": 26, "Ag 4d": 1, "the rest": 2}, "shares_of_the_highest_filled_state_percent": {"Ir 5d": 57, "F 2p": 32, "Ag 4d": 9, "the rest": 1}, "shares_of_the_lowest_empty_state_percent": {"Ir 5d": 70, "F 2p": 26, "Ag 4d": 2, "the rest": 2}, "other_spins_edge_below_the_valence_band_top_eV": 0.22, "other_spins_edge_above_the_conduction_band_bottom_eV": 2.57, "top_and_bottom_have_opposite_spins": false}, "structure": {"cell": {"a": 6.161, "b": 10.171, "c": 5.539, "beta": 90.59}, "sites": [["Rb", "2a", 0, 0, 0], ["Ag", "2b", 0, 0.6812, 0.5], ["Ir", "2b", 0, 0.3367, 0.5], ["F", "4c", 0.1346, 0.4744, 0.6891], ["F", "4c", 0.1413, 0.203, 0.692], ["F", "4c", 0.2368, 0.8337, 0.7032]], "relaxed_in": "r²SCAN", "starting_structure": "a calculated one from the Alexandria database"}, "ground_state": {"method": "r²SCAN", "program": "our DFT code", "energy_above_hull_meV_per_atom": 27, "magnetic_order": "ferromagnetic"}, "notes_on_the_results": {"notes": ["The highest energy at which Rb 4p holds most of the states is −9.26 eV, and the next band begins 1.90 eV above that.", "The remaining notes are on the crystal's structure and ground state.", "The crystal's relaxation began in space group P312 with 9 atoms in the primitive cell, and didn't keep that symmetry.", "Without a U, the gap in r²SCAN of a compound with moments on an open d shell can be several times too narrow.", "Spin–orbit coupling takes the ground state's largest spin moment from 0.51 to 0.35 μB."]}, "run_times": {"this_property": ["Our DFT code, r²SCAN single point with density of states (18 atoms, 96 k-points, 640-point k-mesh for the density of states, spin-polarised): 5.8 min on 16 vCPUs (Intel Xeon)."]}}